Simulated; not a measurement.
{"formula": "SnPO3F", "space_group": "P2_1/c", "property": "Seebeck coefficient against doping and temperature", "of": {"carriers": "electrons"}, "method": {"name": "Boltzmann equation at a constant relaxation time, on r²SCAN's bands with spin–orbit coupling and without rVV10", "program": "The DFT code and BoltzTraP2 26.3.1", "known_error": "In our only tests with gaps over 1 eV in r²SCAN, on three oxides and TiCoSb, whose gaps reach 2.2 eV, it fell short of all 14 measured coefficients, typically by a third. Our checks add no k-points between the lines that a note describes, so a value can occasionally be off by several times what they show, above all where many bands cross near an edge, as in a supercell."}, "notes": ["Each mass is that of one parabolic band with as many electrons and the same conductivity or Seebeck coefficient.", "The values without an axis are for grains of all orientations side by side. In so low a symmetry the axes are the conductivity's principal ones, which are found anew at each doping and temperature.", "While one sign of carrier conducts, the coefficient depends on how the relaxation time changes with energy, and not on its length. The second set of values has scattering in proportion to the density of states, which in doped crystals missed measurements by more, nearly always falling short, and sometimes had the wrong sign.", "The highest power factor is sought among the dopings of 10¹⁷ to 10²¹ per cm³ that give the coefficient the carriers' own sign, and leave the Fermi level within 0.5 eV of the gap.", "Doping only moves the Fermi level in the static crystal's bands, which is crude at 10²¹ per cm³. Phonon drag and polarons are left out, and whether the crystal can be so doped or so heated isn't calculated.", "The remaining notes are on the crystal's structure and ground state.", "The gap in r²SCAN+rVV10 is typically 20 to 30% too narrow, by our tests."], "structure": {"cell": {"a": 4.623, "b": 12.443, "c": 6.099, "beta": 98.1}, "sites": [["Sn", "4e", 0.0289, 0.1249, 0.2655], ["P", "4e", 0.4029, 0.6483, 0.8419], ["O", "4e", 0.2132, 0.7302, 0.7071], ["O", "4e", 0.2401, 0.5752, 0.9829], ["O", "4e", 0.3138, 0.1948, 0.5387], ["F", "4e", 0.4998, 0.5718, 0.6614]], "relaxed_in": "r²SCAN+rVV10", "starting_structure": "a calculated one from the Materials Project"}, "values": {"net_doping_per_cm3": [1e+18, 1e+19, 1e+20, 1e+21], "seebeck_coefficient_microvolt_per_K": {"300 K": [-443, -249, -90, -21], "600 K": [-534, -338, -156, -42], "900 K": [-588, -391, -202, -62]}, "seebeck_coefficient_with_scattering_by_density_of_states_microvolt_per_K": {"300 K": [-397, -206, -60, -4], "600 K": [-484, -288, -112, -8], "900 K": [-534, -337, -151, -15]}, "seebeck_coefficient_by_axis_microvolt_per_K": {"best conducting": {"300 K": [-443, -250, -91, -23], "600 K": [-535, -339, -157, -47], "900 K": [-590, -393, -204, -68]}, "second": {"300 K": [-443, -250, -91, -24], "600 K": [-535, -338, -157, -48], "900 K": [-590, -393, -204, -70]}, "third": {"300 K": [-442, -248, -89, null], "600 K": [-532, -335, -153, -26], "900 K": [-582, -385, -195, -38]}}, "conductivity_over_relaxation_time_1e18_per_ohm_m_s": {"300 K": [0.041, 0.41, 3.9, 30], "600 K": [0.039, 0.39, 3.8, 29], "900 K": [0.038, 0.37, 3.6, 28]}, "conductivity_over_relaxation_time_by_axis_1e18_per_ohm_m_s": {"best conducting": {"300 K": [0.051, 0.5, 4.9, 39], "600 K": [0.049, 0.49, 4.7, 39], "900 K": [0.047, 0.47, 4.6, 37]}, "second": {"300 K": [0.037, 0.37, 3.6, 29], "600 K": [0.036, 0.35, 3.4, 28], "900 K": [0.034, 0.34, 3.3, 27]}, "third": {"300 K": [0.036, 0.36, 3.4, null], "600 K": [0.034, 0.34, 3.2, 21], "900 K": [0.032, 0.32, 3.0, 20]}}, "fermi_level_above_the_conduction_band_bottom_eV": {"300 K": [-0.07, 0.0, 0.11, 0.46], "600 K": [-0.19, -0.07, 0.09, 0.45], "900 K": [-0.34, -0.16, 0.05, 0.43]}, "conductivity_mass_in_electron_masses": {"300 K": [0.69, 0.69, 0.72, 0.94], "600 K": [0.72, 0.72, 0.74, 0.96], "900 K": [0.75, 0.75, 0.77, 1.0]}, "seebeck_mass_in_electron_masses": {"300 K": [0.67, 0.68, 0.69, 0.71], "600 K": [0.69, 0.69, 0.69, 0.71], "900 K": [0.69, 0.69, 0.7, 0.7]}, "highest_power_factor_over_relaxation_time_1e10_W_per_m_K2_s": {"300 K": 3.4, "600 K": 9.4, "900 K": 16}, "doping_at_that_power_factor_per_cm3": {"300 K": 5e+19, "600 K": 1e+20, "900 K": 2e+20}, "seebeck_coefficient_at_that_power_factor_microvolt_per_K": {"300 K": -133, "600 K": -138, "900 K": -144}, "gap_of_these_bands_eV": 3.72}, "ground_state": {"method": "r²SCAN+rVV10", "program": "dft", "energy_above_hull_meV_per_atom": 0, "magnetic_order": "none"}, "notes_on_the_results": {"notes": ["The bands have a gap of 3.72 eV, against a gap of 3.75 eV without spin–orbit coupling.", "The sums count the calculated bands' states within 1.2 eV of the band edges, with BoltzTraP2's limit on the Fermi function's argument (fd._FD_XMAX) set to 60. For the second set, our script finds the mean squared velocity at each energy in bins of 0.005 meV, on up to eight randomly shifted k-meshes.", "BoltzTraP2 interpolated the bands from 864 k-points that symmetry leaves distinct, and misses further points near the edges by about 1 meV. The crystal's lattice planes lie up to 12.4 Å apart, so each k-point near a band edge was put on a line of 16 across the zone, at right angles to those planes. As a check, the sums were repeated with lines of half as many, and with a Fourier series that is smoother from one line to the next, each time with other random shifts. That changes the given tables of Seebeck coefficients and conductivities by 5% or less, with a coefficient's size taken as at least 86 μV/K and at most 500. Any that it changes by over 5%, or doesn't give, is null, as is an axis's coefficient wherever its conductivity is. So is any mass or power factor that rests on one, or itself changes by over 10%, or whose best doping isn't settled."]}, "run_times": {"this_property": ["r²SCAN single point (24 atoms, 24 k-points): 14 s on 4 vCPUs (AMD EPYC).", "r²SCAN single point (24 atoms, 112 k-points): 11 s on 16 vCPUs (AMD EPYC).", "r²SCAN single point with band energies, 2 runs (24 atoms, 24 k-points): 7 s (bands at 24 k-points) and 13 s (bands at 92 k-points) on 16 vCPUs (AMD EPYC).", "r²SCAN+SOC single point with band energies, 7 runs (24 atoms, 24 k-points): from 37 s (bands at 44 k-points) to 9.0 min (bands at 171 k-points) on 16 vCPUs, summing to 24 min.", "BoltzTraP2, band interpolation and Boltzmann transport, 3 runs (24 atoms, 8 bands): from 13 s (465 irreducible k-points) to 30 s (864 irreducible k-points) on 4 vCPUs (AMD EPYC), summing to 70 s.", "Together these used 6.7 vCPU-hours."]}}